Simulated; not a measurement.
{"formula": "LaPd2Si2", "space_group": "P4/nmm", "property": "plasma frequency and Fermi velocity", "method": {"name": "r²SCAN", "program": "The DFT code and BoltzTraP2 26.3.1", "known_error": "In our tests on 28 metals, its plasma frequencies missed the measured ones by 13% in the median and were mostly too high, most of all in the magnets Fe and FeSn, at 1.7 and 2.6 times the measured."}, "notes": ["BoltzTraP2 interpolated the bands from 288 irreducible k-points. The sums over the Fermi surface are at 300 K, without spin–orbit coupling. The plasma frequency is Drude's, unscreened. All electrons are taken to have one mean free path λ, which isn't calculated. Correlations that make electrons heavier are left out."], "values": {"plasma_frequency_eV": 4.53, "rms_fermi_velocity_1e5_m_per_s": 5.21, "resistivity_times_mean_free_path_1e-16_ohm_m2": 13.3, "lowest_plasma_frequency_eV": 2.85, "highest_plasma_frequency_eV": 5.17, "resistivity_times_mean_free_path_along_best_axis_1e-16_ohm_m2": 10.5, "resistivity_times_mean_free_path_along_worst_axis_1e-16_ohm_m2": 27.6}, "structure": {"origin_choice": 2, "cell": {"a": 4.292, "c": 9.968}, "sites": [["La", "2c", 0.25, 0.25, 0.2549], ["Pd", "2a", 0.75, 0.25, 0], ["Pd", "2c", 0.25, 0.25, 0.6208], ["Si", "2b", 0.75, 0.25, 0.5], ["Si", "2c", 0.25, 0.25, 0.8725]], "relaxed_in": "r²SCAN", "starting_structure": "a calculated one from the Alexandria database"}, "ground_state": {"method": "r²SCAN", "program": "dft", "energy_above_hull_meV_per_atom": 22, "magnetic_order": "none"}, "notes_on_the_results": {"notes": ["The plasma frequency is 5.17 eV in the ab plane and 2.85 along c, with a root mean square of 4.53. On their own k-mesh, these sums have 0.53 states per eV and atom at the Fermi level.", "The resistivity times λ is 10.5 × 10⁻¹⁶ Ω m² in the ab plane and 27.6 along c, with a harmonic mean of 13.3.", "The remaining notes are on the crystal's structure and ground state.", "The crystal lies 22 meV per atom above another structure of this formula, a measured one (COD 1539730) in space group I4/mmm."]}, "run_times": {"this_property": ["r²SCAN single point with band energies (10 atoms, 256 k-points, bands at 50 k-points): 23 s on 4 vCPUs (Intel Xeon).", "r²SCAN single point with band energies, 4 runs (10 atoms, 256 k-points): from 6 s (bands at 126 k-points) to 16 s (bands at 320 k-points) on 16 vCPUs, summing to 46 s.", "BoltzTraP2, band interpolation and Boltzmann transport, 3 runs (10 atoms, 7 bands): from 6 s (50 irreducible k-points) to 7 s (126 irreducible k-points) on 4 vCPUs (AMD EPYC), summing to 19 s.", "Together these used 15 vCPU-minutes."]}}